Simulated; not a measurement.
{"material": "amorphous SiO₂/largely crystalline HfO₂ with an oxide layer of 75% Ta and 25% Lu", "family": "dipole layers between amorphous silica and largely crystalline hafnia", "design": {"dopant": "Lu", "codopant": "Ta", "share": 75}, "added_cations_1e14_per_cm2": {"Lu": 1.81, "Ta": 5.44}, "method": "Learned potentials made this structure. NEP89 quenched the two films, and PET-MAD relaxed them, and then, with every mass set to 25 u, melted the middle of the stack at 5000 K, held it at 3200 K for 4.5 ps, cooled it to 1400 K in 9 ps and then to 100 K, and relaxed it. r²SCAN at 500 eV (PAW, Γ point, dipole correction) then relaxed it for up to 12 steps, towards 0.12 eV/Å. Atoms tagged 0 stayed where the potentials put them, and those tagged 2 moved as one body. The undoped stacks' and crystalline oxides' values were calculated beforehand in the DFT code, with the same PAW files. A threshold shift is the vacuum step of a blank, which is the same stack with a layer of HfO₂, less this stack's.", "check_against_measurements": "This method missed its check: for six elements, differences between mean shifts were 0.32 V off, where 0.25 was allowed and predicting no change gives 0.44. That supports a large change's direction, and not its size. The other quantities are unchecked. No measured shift was compared for Lu.", "limits": "There is no silicon channel, gate metal or fixed charge, and the layer was put at the interface by hand. The potentials have no explicit long-range electrostatics. PET-MAD's energies favour large dipoles more than r²SCAN's do, so it probably exaggerates differences between layers. The slab's free faces can set its gap. The melt's height is fixed by an assumed volume for each oxide, which the added thickness mostly repeats.", "note": "This is one small glass. Its step scatters from glass to glass by 0.6 to 1.2 V, depending on the layer, so only the mean of many is a prediction. A state's shares are as the DFT code divides it among the atoms, and another division would give other shares.", "zero_of_the_shifts": "The blank only adds HfO₂ to HfO₂, which should shift nothing, yet its vacuum step lies 0.26 ± 0.05 V from that of the stack with no layer, for an unknown cause. So the zero of these shifts is unsure by about that much, and those from the blank were mostly more negative than the measured ones.", "threshold_shift_of_all_cells_V": {"mean": 0.035, "standard_error": 0.078, "cells": 127, "mean_from_the_stack_with_no_layer": 0.296}, "r2SCAN": {"vacuum_step_hafnia_less_silica_eV": -2.462, "slab_gap_eV": 3.251, "highest_filled_state_shares": {"O": 0.96, "Si": 0.04, "Hf": 0.0, "Ta": 0.0, "Lu": 0.01}, "lowest_empty_state_shares": {"O": 0.37, "Si": 0.0, "Hf": 0.21, "Ta": 0.42, "Lu": 0.0}, "threshold_shift_V": 0.839, "largest_force_left_eV_per_angstrom": 0.671, "dopants": {"Lu": {"effective_coordination_number": 4.16, "oxygen_bond_angstrom": 2.158, "share_of_its_oxygens_on_Si": 0.56, "share_of_its_oxygens_on_Hf": 0.11}, "Ta": {"effective_coordination_number": 5.08, "oxygen_bond_angstrom": 1.936, "share_of_its_oxygens_on_Si": 0.17, "share_of_its_oxygens_on_Hf": 0.62}}, "Si_O_Si_bridges": 43, "oxygens_on_one_Si": 10, "O_O_bonds": 0}, "structure_from_the_learned_potentials": {"cell_angstrom": [10.5, 10.5, 30.0], "elements": "O Si O Si O O O Si Si Si Si O O O O O O O Si O O O O O O O O Si Si O O O Si Si Si Si O O O O O Si O Si Si O O Si O O O Si Si Si O O Si O O O O O O O O O O Si Si O O Si O O O O Hf O Hf O Hf O O O O O O O Hf O O O O Hf O Hf Hf Hf Hf Hf O O O O O O O O Hf Hf O O O O O O O O Hf Hf O O Hf O Hf O O Hf O Hf O Hf O O Hf O Hf O Hf Hf O Hf O O Ta O O O Ta Lu Ta Ta O O O O O O O Ta O O O O Ta O Lu O O O", "tags": "11100011011101111000110011011101001011001111000111100000000100000100000112211211111112122112122122112222121111211122211212222222211211212212112211111111111111111111111111", "positions_angstrom": [[8.526, 4.75, 12.502], [3.052, 2.107, 12.225], [9.217, 0.866, 9.805], [8.991, 2.382, 6.553], [5.299, 9.043, 7.453], [9.316, 6.219, 5.467], [1.806, 1.007, 12.621], [8.596, 0.921, 11.365], [4.609, 7.704, 8.036], [2.064, 4.933, 11.713], [6.418, 2.773, 15.625], [1.841, 10.21, 10.388], [9.418, 9.768, 7.815], [6.435, 1.224, 15.253], [6.924, 5.654, 9.862], [2.411, 3.56, 12.573], [4.404, 5.119, 9.728], [3.86, 3.095, 8.341], [1.38, 1.75, 6.912], [6.755, 5.609, 5.46], [3.126, 1.988, 10.617], [4.876, 7.617, 9.619], [10.026, 8.776, 5.466], [5.055, 3.831, 6.201], [7.255, 3.717, 14.605], [9.396, 1.577, 12.553], [8.08, 2.36, 7.907], [5.461, 6.208, 10.294], [9.557, 5.697, 11.701], [9.204, 7.252, 12.075], [10.437, 7.407, 7.665], [7.272, 1.738, 10.728], [5.292, 5.45, 6.134], [2.692, 6.386, 6.484], [2.641, 0.865, 9.587], [8.342, 5.941, 9.093], [5.467, 6.592, 11.865], [9.505, 5.472, 10.081], [0.071, 2.704, 6.826], [8.96, 0.892, 5.849], [2.047, 4.507, 10.099], [1.736, 9.973, 11.983], [0.545, 5.307, 12.119], [9.595, 8.741, 11.601], [9.948, 10.167, 6.317], [8.339, 5.241, 7.652], [8.464, 3.611, 5.634], [7.765, 1.357, 9.175], [8.378, 9.804, 11.693], [0.324, 9.362, 12.477], [9.755, 9.487, 18.526], [4.161, 2.634, 6.819], [5.199, 0.071, 7.968], [8.218, 5.172, 6.033], [0.951, 0.298, 6.314], [2.693, 2.35, 6.147], [10.4, 7.28, 6.034], [2.547, 5.174, 7.578], [3.906, 0.121, 8.946], [10.241, 8.606, 10.105], [8.208, 7.57, 8.934], [5.4, 6.366, 7.5], [3.919, 6.022, 5.45], [6.625, 0.3, 8.675], [1.715, 1.569, 8.476], [4.421, 1.696, 12.87], [4.995, 1.237, 6.841], [9.597, 8.398, 8.665], [3.162, 4.442, 8.905], [3.12, 7.67, 7.378], [1.366, 6.71, 5.633], [8.626, 4.399, 14.09], [5.422, 2.768, 20.828], [1.79, 9.709, 24.546], [1.791, 6.211, 24.55], [8.027, 6.605, 17.522], [4.024, 4.448, 20.429], [1.788, 2.709, 24.546], [6.548, 6.208, 18.834], [5.353, 4.38, 18.825], [3.916, 7.896, 20.355], [2.942, 6.181, 12.204], [0.378, 4.456, 18.945], [5.452, 6.256, 17.045], [9.066, 8.805, 15.906], [4.195, 4.462, 22.536], [0.336, 6.535, 16.9], [9.444, 4.467, 22.535], [2.941, 7.96, 24.121], [5.271, 9.615, 20.874], [0.148, 9.663, 20.914], [9.448, 7.959, 22.537], [0.794, 0.853, 19.236], [2.937, 0.96, 24.118], [6.716, 0.962, 22.733], [4.296, 4.606, 17.041], [0.355, 9.709, 23.016], [5.606, 6.211, 23.02], [1.622, 6.07, 18.41], [9.468, 4.331, 20.444], [9.441, 0.966, 22.534], [1.47, 4.462, 22.732], [9.481, 9.713, 24.484], [9.479, 2.714, 24.486], [10.038, 6.198, 20.962], [9.483, 6.211, 24.492], [3.418, 1.339, 18.507], [7.79, 4.727, 19.434], [9.403, 8.064, 20.459], [1.582, 2.713, 19.03], [6.72, 4.462, 22.73], [9.72, 0.912, 15.816], [9.958, 3.645, 14.511], [5.347, 6.226, 20.762], [4.191, 0.961, 22.536], [7.042, 6.211, 24.549], [4.232, 9.712, 24.494], [2.908, 2.709, 20.621], [6.907, 2.738, 19.116], [8.187, 0.962, 24.118], [2.8, 6.167, 20.297], [4.232, 6.209, 24.489], [8.191, 7.96, 24.12], [1.475, 7.96, 22.73], [2.937, 4.459, 24.12], [7.039, 2.713, 24.547], [6.722, 7.96, 22.732], [5.602, 2.712, 23.02], [7.041, 9.71, 24.547], [9.496, 0.967, 20.322], [2.772, 1.038, 14.956], [5.603, 9.71, 23.021], [0.218, 2.699, 20.834], [7.541, 7.712, 19.812], [0.352, 2.712, 23.017], [2.904, 4.282, 18.564], [8.189, 4.462, 24.12], [1.466, 0.96, 22.729], [4.176, 1.042, 20.367], [0.354, 6.212, 23.02], [5.92, 0.875, 19.229], [4.091, 7.812, 16.724], [4.197, 7.967, 22.539], [4.229, 2.711, 24.488], [9.199, 6.974, 16.197], [6.92, 3.054, 17.158], [2.783, 8.015, 18.428], [1.6, 2.305, 17.038], [6.632, 9.543, 19.366], [4.858, 0.274, 14.28], [2.686, 0.748, 16.734], [4.201, 7.628, 12.924], [2.897, 6.05, 16.797], [5.387, 9.01, 13.269], [7.119, 9.696, 17.554], [1.48, 9.86, 17.162], [8.541, 1.328, 18.482], [8.246, 2.584, 20.632], [5.276, 8.102, 18.789], [8.892, 10.402, 17.076], [4.839, 3.335, 15.685], [2.904, 9.011, 12.505], [2.812, 9.731, 20.292], [0.588, 7.664, 19.343], [1.312, 9.43, 19.04], [4.147, 9.809, 16.43], [0.193, 1.802, 14.132], [4.002, 7.343, 14.787], [8.689, 5.92, 14.773], [8.061, 9.961, 20.562]]}, "structure_after_r2SCAN": {"cell_angstrom": [10.5, 10.5, 30.0], "elements": "O Si O Si O O O Si Si Si Si O O O O O O O Si O O O O O O O O Si Si O O O Si Si Si Si O O O O O Si O Si Si O O Si O O O Si Si Si O O Si O O O O O O O O O O Si Si O O Si O O O O Hf O Hf O Hf O O O O O O O Hf O O O O Hf O Hf Hf Hf Hf Hf O O O O O O O O Hf Hf O O O O O O O O Hf Hf O O Hf O Hf O O Hf O Hf O Hf O O Hf O Hf O Hf Hf O Hf O O Ta O O O Ta Lu Ta Ta O O O O O O O Ta O O O O Ta O Lu O O O", "tags": "11100011011101111000110011011101001011001111000111100000000100000100000112211211111112122112122122112222121111211122211212222222211211212212112211111111111111111111111111", "positions_angstrom": [[8.442, 4.668, 12.461], [3.06, 2.145, 12.2], [9.21, 0.841, 9.81], [8.991, 2.382, 6.553], [5.299, 9.043, 7.453], [9.316, 6.219, 5.467], [1.711, 1.151, 12.536], [8.566, 0.866, 11.353], [4.609, 7.704, 8.036], [2.03, 4.944, 11.637], [6.3, 2.444, 15.554], [1.877, 10.219, 10.414], [9.418, 9.768, 7.815], [6.435, 0.781, 15.552], [6.922, 5.645, 9.86], [2.626, 3.679, 12.528], [4.388, 5.096, 9.744], [3.86, 3.095, 8.341], [1.38, 1.75, 6.912], [6.755, 5.609, 5.46], [3.175, 1.999, 10.603], [4.874, 7.6, 9.63], [10.026, 8.776, 5.466], [5.055, 3.831, 6.201], [7.061, 3.127, 14.294], [9.316, 1.541, 12.567], [8.08, 2.36, 7.907], [5.458, 6.176, 10.267], [9.541, 5.61, 11.725], [9.302, 7.187, 12.142], [10.437, 7.407, 7.665], [7.254, 1.697, 10.729], [5.292, 5.45, 6.134], [2.692, 6.386, 6.484], [2.652, 0.877, 9.58], [8.342, 5.941, 9.093], [5.407, 6.492, 11.86], [9.492, 5.466, 10.102], [0.071, 2.704, 6.826], [8.96, 0.892, 5.849], [2.005, 4.476, 10.058], [1.737, 10.066, 12.008], [0.501, 5.106, 12.152], [9.635, 8.692, 11.615], [9.948, 10.167, 6.317], [8.339, 5.241, 7.652], [8.464, 3.611, 5.634], [7.766, 1.35, 9.169], [8.398, 9.736, 11.69], [0.362, 9.36, 12.48], [9.117, 9.255, 18.094], [4.161, 2.634, 6.819], [5.199, 0.071, 7.968], [8.218, 5.172, 6.033], [0.951, 0.298, 6.314], [2.693, 2.35, 6.147], [10.4, 7.28, 6.034], [2.547, 5.174, 7.578], [3.906, 0.121, 8.946], [10.256, 8.564, 10.112], [8.208, 7.57, 8.934], [5.4, 6.366, 7.5], [3.919, 6.022, 5.45], [6.625, 0.3, 8.675], [1.715, 1.569, 8.476], [4.349, 1.575, 12.915], [4.995, 1.237, 6.841], [9.597, 8.398, 8.665], [3.162, 4.442, 8.905], [3.12, 7.67, 7.378], [1.366, 6.71, 5.633], [8.322, 4.133, 13.988], [4.786, 2.353, 20.489], [1.131, 9.276, 24.169], [1.132, 5.778, 24.173], [7.747, 6.29, 17.578], [3.386, 4.032, 20.043], [1.13, 2.275, 24.169], [6.014, 5.79, 18.591], [4.769, 3.932, 18.482], [3.247, 7.488, 19.986], [2.768, 6.341, 11.962], [-0.209, 4.083, 18.527], [5.048, 5.819, 16.747], [8.356, 8.494, 15.586], [3.536, 4.028, 22.159], [-0.128, 6.262, 16.385], [8.786, 4.034, 22.158], [2.282, 7.526, 23.744], [4.595, 9.195, 20.528], [-0.472, 9.207, 20.511], [8.79, 7.526, 22.16], [0.266, 0.469, 18.851], [2.278, 0.526, 23.742], [6.057, 0.528, 22.356], [3.864, 4.189, 16.678], [-0.304, 9.276, 22.64], [4.947, 5.778, 22.644], [1.074, 5.687, 17.933], [8.918, 3.932, 20.074], [8.783, 0.532, 22.157], [0.811, 4.028, 22.355], [8.822, 9.28, 24.108], [8.82, 2.28, 24.109], [9.492, 5.788, 20.595], [8.824, 5.778, 24.115], [2.915, 1.086, 18.112], [7.126, 4.332, 19.346], [8.766, 7.626, 20.045], [0.966, 2.353, 18.59], [6.061, 4.029, 22.353], [9.334, 0.576, 15.55], [9.683, 3.557, 14.572], [4.688, 5.783, 20.411], [3.532, 0.527, 22.159], [6.383, 5.777, 24.172], [3.573, 9.279, 24.117], [2.268, 2.309, 20.218], [6.343, 2.329, 18.857], [7.528, 0.528, 23.741], [2.162, 5.739, 19.881], [3.573, 5.775, 24.112], [7.532, 7.527, 23.743], [0.816, 7.527, 22.353], [2.279, 4.025, 23.743], [6.38, 2.28, 24.17], [6.063, 7.526, 22.355], [4.943, 2.279, 22.643], [6.382, 9.276, 24.17], [8.918, 0.509, 19.873], [2.528, 0.814, 14.782], [4.944, 9.276, 22.644], [-0.382, 2.28, 20.436], [6.823, 7.308, 19.664], [-0.307, 2.278, 22.64], [2.333, 3.878, 18.099], [7.53, 4.028, 23.743], [0.807, 0.527, 22.352], [3.538, 0.628, 20.005], [-0.305, 5.779, 22.643], [5.305, 0.47, 18.913], [3.674, 7.412, 16.49], [3.538, 7.533, 22.162], [3.57, 2.277, 24.112], [8.633, 6.7, 16.026], [6.752, 3.031, 16.984], [2.165, 7.585, 18.05], [1.003, 1.853, 16.596], [6.019, 9.122, 19.055], [4.621, 0.045, 14.247], [2.245, 0.32, 16.482], [4.144, 7.594, 12.8], [2.498, 5.682, 16.42], [5.406, 8.85, 13.338], [6.466, 9.138, 17.284], [0.974, 9.438, 16.742], [7.863, 0.944, 18.121], [7.678, 2.137, 20.288], [4.645, 7.643, 18.481], [8.104, 10.197, 16.547], [4.668, 2.772, 15.541], [2.97, 9.219, 12.645], [2.18, 9.346, 19.819], [-0.102, 7.244, 18.845], [0.63, 9.014, 18.57], [3.693, 9.434, 16.208], [0.047, 1.731, 14.216], [3.825, 7.039, 14.55], [7.913, 5.546, 14.784], [7.478, 9.548, 20.196]]}, "run_times": ["melt and quench of 2 cells with the learned potential PET-MAD, 64 runs (170 atoms): 3,289 to 6,056 s each on 4 vCPUs (AMD EPYC, Intel Xeon).", "r²SCAN relaxation, 127 runs (170 atoms): 133 to 1,243 s each on 16 vCPUs (AMD EPYC, Intel Xeon).", "HSE06 single point, 4 runs (170 atoms): 658 to 1,104 s each on 16 vCPUs (AMD EPYC, Intel Xeon)."]}